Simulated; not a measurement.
{"formula": "Hf2Fe3Sn", "space_group": "P6_3/mmc", "property": "Bader charges", "method": {"name": "r²SCAN, with Bader's analysis of the density", "program": "our DFT code", "known_error": "In our tests on over 100 crystals, our DFT code's and VASP's mean charges of an element differed by 0.01 e in the median, and by about 0.3 e at most, in perchlorates, where our DFT code's match a calculation with all the electrons."}, "notes": ["Sites are numbered by element in the order of the structure's list, and are given only where an element's atoms differ by 0.05 e or more.", "A range is over the atoms of one site, which the magnetic order or its distortion makes unlike.", "A Bader charge is not an oxidation state: in a salt it's usually smaller, and in an alloy it also counts how the atoms share the space.", "Our own script averages the atoms' charges, and gives any maximum of the density on a bond between two like atoms of a non-metal or metalloid to those atoms.", "Electrons between the atoms, as in an electride, count as an atom's unless the density has a maximum there.", "The values leave out spin–orbit coupling.", "The remaining notes are on the crystal's structure and ground state.", "r²SCAN puts the magnetic metals Cr, Fe and Co too low in energy beside many of their compounds, so one that has been made can seem unstable, most of all where that element is among its competing phases.", "r²SCAN can give a metal moments that are too large, or that the real one lacks, and can choose the wrong order."], "caution": "The crystal's structure or ground state is in some doubt; see the notes after the results.", "structure": {"cell": {"a": 5.142, "c": 8.403}, "sites": [["Hf", "4f", "1/3", "2/3", 0.0659], ["Fe", "6h", 0.8216, 0.6432, 0.25], ["Sn", "2a", 0, 0, 0]], "relaxed_in": "r²SCAN", "starting_structure": "a calculated one from the Alexandria database"}, "values": {"mean_charges_e": {"Hf": 1.3, "Fe": -0.58, "Sn": -0.86}, "charges_of_unlike_sites_e": {"Sn": {"from": -0.9, "to": -0.82}}, "mean_basin_volumes_Å3": {"Hf": 15.2, "Fe": 15.1, "Sn": 20.8}}, "ground_state": {"method": "r²SCAN", "program": "our DFT code", "energy_above_hull_meV_per_atom": 36, "magnetic_order": "antiferromagnetic", "kind_of_order_is_decided_in_this_method": false}, "notes_on_the_results": {"notes": ["The remaining notes are on the crystal's structure and ground state.", "The magnetic order is undecided, since the lowest states are too close to rank with confidence.", "In its magnetic order, a distortion shifts atoms by up to 0.01 Å, which is averaged out in the structure that is given."]}, "run_times": {"this_property": ["Our DFT code, r²SCAN single point with Bader charges (24 atoms, 300 k-points, spin-polarised): 3.3 min on 16 vCPUs (Intel Xeon)."]}}